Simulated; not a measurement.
{"material": "amorphous Si₈₂Y₁₁P₇ oxide", "family": "silicate glasses and oxynitrides", "design": {"base": "Si", "second": "P", "second_percent": 7, "third": "Y", "third_percent": 11, "fourth": null, "fourth_percent": 0, "nitrogen": 0}, "nominal_atomic_percent": {"O": 66.44, "P": 2.35, "Si": 27.52, "Y": 3.69}, "method": "One cell of this glass, which learned potentials quenched from the melt and DFT then relaxed. One cell's values scatter about the glass's. Springs kept the hot anions from pairing. So fast a quench leaves more disorder than a real glass has, and the composition may really crystallise or unmix. VASP then calculated the cells in r²SCAN+rVV10 at one k-point, without spin. A cell counts as relaxed if no force is over 0.15 eV/Å. A learned potential proposes how the ions follow a strain or a field, and directions in which it slides are pinned. That can leave one cell's modulus a fifth too high. The moduli are Voigt's averages, an upper bound. Neighbours are counted within 1.32 times the cation's usual distance to its three nearest anions, and their means are over the cations. The mean bond length averages each kind of bond's median. The formation energy is from the elements' crystals and molecules, whose runs had their own cutoff and k-meshes, with no correction. The electrons' responses are plain r²SCAN's. The spectrum is of independent electrons on a finer mesh, with the empty bands raised by HSE06's shift. Tauc's line is fitted where α is 30,000 to 200,000 per cm, and no gap is given where it ends well below the cells' lowest transitions. The index is at 633 nm, from ε∞ in a finite field, with that spectrum's dispersion.", "check_against_measurements": {"summary": "Against measurements on dense films and bulk glasses of oxides and oxynitrides, this method's mean error, and its root-mean-square error in a change, were: density 1% low and 5% (45 cases); Young's modulus 18% low and 21% (29 cases); index 1% high and 3% (34 cases); dielectric constant κ 3% low and 37% (76 cases); Tauc gap 13% low and 23% (31 cases, and 1 with no value). Over amorphous materials of all sorts, they were 1% high and 2% for 50 bond lengths, and 1% high and 13% for 53 coordination numbers. No formation energy or thermal conductivity was compared.", "properties": {"density": {"bar": "met", "least_change_taken_as_resolved": "12%"}, "Young's modulus": {"bar": "missed, with an error in a change of 21% (23% among films), against a bar of 11% and 64% for predicting no change", "least_change_taken_as_resolved": "26%"}, "refractive index": {"bar": "missed, with an error in a change of 4.1% among films, against a bar of 3.5% and 19% for predicting no change", "least_change_taken_as_resolved": "7%"}, "dielectric constant κ": {"bar": "missed, with an error in a change of 37% (45% among films), against a bar of 15% and 90% for predicting no change", "least_change_taken_as_resolved": "57%"}, "Tauc gap": {"bar": "missed, with an error in a change of 23%, against a bar of 9% and 39% for predicting no change", "least_change_taken_as_resolved": "26%"}, "mean bond length": {"bar": "missed, with an error in a change of 2.7% among films, against a bar of 2% and 22% for predicting no change", "least_change_taken_as_resolved": "4%"}, "mean coordination number": {"bar": "missed, with an error in a change of 13% (15% among films), against a bar of 10% and 69% for predicting no change", "least_change_taken_as_resolved": "17%"}}}, "atoms_in_the_cell": {"O": 66, "P": 3, "Si": 27, "Y": 3}, "density_g_per_cm3": 2.523, "youngs_modulus_gpa": 60.169, "mean_coordination": 4.091, "mean_bond_length_angstrom": 1.676, "formation_energy_ev_per_atom": -2.969, "static_dielectric_constant": 5.071, "refractive_index": 1.518, "tauc_gap_ev": 6.538, "bulk_modulus_gpa": 37.206, "shear_modulus_gpa": 24.45, "electronic_dielectric_constant": 2.277, "hse06_gap_between_levels_at_gamma_ev": 6.073, "failures": [], "structure_from_the_learned_potential": {"cubic_cell_side_angstrom": 11.3, "positions_angstrom": {"O": [[4.248, 10.586, 6.687], [5.898, 0.929, 0.983], [9.038, 6.214, 2.242], [9.58, 9.136, 9.308], [3.838, 3.863, 9.856], [5.185, 0.946, 9.002], [4.712, 10.016, 0.036], [10.359, 4.43, 3.652], [5.683, 6.478, 8.219], [6.047, 9.866, 2.182], [10.957, 0.286, 5.546], [4.467, 2.762, 6.638], [1.464, 1.314, 7.116], [6.998, 3.35, 0.851], [5.463, 5.644, 5.779], [4.424, 9.276, 8.936], [10.335, 2.881, 5.75], [5.112, 8.2, 6.189], [9.484, 1.136, 7.48], [9.869, 2.841, 9.494], [6.777, 0.542, 6.925], [8.074, 8.295, 7.419], [1.772, 0.242, 3.969], [7.366, 7.733, 9.853], [2.681, 0.015, 8.837], [3.702, 9.671, 4.337], [6.595, 6.02, 1.474], [0.15, 9.452, 4.158], [8.057, 6.189, 5.939], [10.549, 0.38, 3.014], [1.02, 1.898, 9.481], [8.64, 1.139, 4.754], [2.533, 8.657, 10.576], [0.297, 10.913, 8.575], [1.391, 3.529, 4.675], [7.147, 5.187, 3.834], [6.235, 2.346, 3.238], [3.333, 6.588, 7.064], [1.454, 7.678, 5.523], [2.572, 2.921, 0.585], [2.27, 9.042, 7.549], [0.961, 6.747, 7.945], [8.296, 1.323, 2.036], [9.717, 0.314, 10.063], [2.542, 5.416, 0.081], [0.288, 4.387, 10.619], [7.11, 3.649, 6.113], [3.705, 11.126, 2.108], [9.762, 6.203, 7.882], [11.228, 5.331, 5.917], [0.377, 4.149, 8.108], [4.618, 4.414, 0.87], [10.113, 7.938, 5.867], [4.893, 7.396, 10.632], [0.272, 9.634, 10.855], [1.411, 8.605, 1.568], [4.135, 0.97, 4.466], [0.626, 7.124, 10.911], [0.247, 5.478, 1.596], [6.397, 5.215, 10.339], [6.258, 9.995, 4.778], [7.176, 10.257, 9.044], [7.563, 1.61, 9.185], [7.229, 7.843, 3.359], [11.104, 6.977, 3.612], [8.384, 10.249, 3.302]], "P": [[1.358, 0.745, 8.482], [3.351, 4.019, 0.011], [1.222, 8.499, 0.13]], "Si": [[8.014, 8.891, 8.912], [2.022, 7.528, 7.013], [11.209, 4.001, 4.963], [6.813, 2.019, 1.815], [4.913, 6.732, 6.807], [0.231, 11.033, 4.137], [3.428, 10.088, 7.984], [6.099, 6.725, 9.765], [7.51, 6.343, 2.771], [0.934, 5.587, 0.176], [9.013, 7.154, 6.761], [6.989, 9.445, 3.408], [6.593, 0.389, 8.491], [9.817, 1.377, 5.913], [11.221, 5.588, 7.503], [10.497, 5.772, 2.769], [10.588, 10.295, 9.741], [9.158, 1.474, 9.04], [4.156, 8.822, 10.464], [4.847, 9.615, 5.493], [6.188, 4.727, 0.609], [5.106, 10.868, 1.334], [0.099, 3.321, 9.456], [0.041, 7.99, 4.802], [8.942, 0.475, 3.236], [3.337, 11.123, 3.665], [6.974, 5.087, 5.446]], "Y": [[6.16, 1.82, 5.315], [2.717, 2.195, 5.58], [5.329, 3.027, 8.531]]}}, "structure_relaxed_by_dft": {"cubic_cell_side_angstrom": 11.268, "positions_angstrom": {"O": [[4.23, 10.576, 6.664], [5.888, 0.943, 0.95], [8.998, 6.19, 2.199], [9.554, 9.109, 9.267], [3.824, 3.868, 9.811], [5.15, 0.952, 8.979], [4.701, 9.979, 0.03], [10.288, 4.409, 3.646], [5.679, 6.454, 8.186], [6.041, 9.869, 2.173], [10.925, 0.277, 5.547], [4.477, 2.766, 6.62], [1.486, 1.307, 7.094], [7.019, 3.35, 0.856], [5.465, 5.641, 5.743], [4.419, 9.238, 8.898], [10.284, 2.87, 5.754], [5.097, 8.191, 6.176], [9.454, 1.124, 7.483], [9.827, 2.844, 9.484], [6.761, 0.531, 6.915], [8.023, 8.273, 7.396], [1.773, 0.253, 3.964], [7.35, 7.701, 9.841], [2.664, 0.002, 8.832], [3.693, 9.645, 4.314], [6.546, 6.011, 1.457], [0.16, 9.427, 4.142], [8.058, 6.178, 5.889], [10.536, 0.397, 3.011], [1.009, 1.887, 9.452], [8.61, 1.126, 4.744], [2.518, 8.636, 10.535], [0.292, 10.881, 8.548], [1.361, 3.514, 4.654], [7.132, 5.16, 3.803], [6.22, 2.329, 3.224], [3.325, 6.557, 7.039], [1.455, 7.636, 5.496], [2.564, 2.888, 0.556], [2.263, 9.016, 7.516], [0.953, 6.726, 7.93], [8.284, 1.309, 2.02], [9.687, 0.313, 10.059], [2.551, 5.39, 0.101], [0.293, 4.388, 10.588], [7.108, 3.642, 6.107], [3.698, 11.126, 2.093], [9.717, 6.188, 7.876], [11.171, 5.321, 5.901], [0.371, 4.129, 8.082], [4.615, 4.35, 0.858], [10.094, 7.942, 5.876], [4.865, 7.352, 10.596], [0.265, 9.604, 10.839], [1.443, 8.601, 1.574], [4.142, 0.966, 4.466], [0.627, 7.112, 10.909], [0.257, 5.449, 1.613], [6.382, 5.179, 10.295], [6.249, 9.977, 4.761], [7.14, 10.225, 9.041], [7.524, 1.609, 9.178], [7.198, 7.819, 3.34], [11.028, 6.959, 3.607], [8.381, 10.211, 3.292]], "P": [[1.355, 0.739, 8.456], [3.342, 3.991, 11.267], [1.226, 8.486, 0.142]], "Si": [[7.983, 8.865, 8.893], [2.014, 7.499, 6.991], [11.15, 3.988, 4.954], [6.809, 2.013, 1.801], [4.905, 6.716, 6.78], [0.239, 11.006, 4.134], [3.418, 10.062, 7.961], [6.082, 6.695, 9.735], [7.478, 6.323, 2.743], [0.941, 5.574, 0.192], [8.986, 7.143, 6.747], [6.976, 9.423, 3.394], [6.557, 0.384, 8.48], [9.78, 1.363, 5.915], [11.176, 5.57, 7.489], [10.447, 5.746, 2.758], [10.558, 10.265, 9.72], [9.119, 1.473, 9.038], [4.141, 8.786, 10.427], [4.834, 9.602, 5.476], [6.176, 4.701, 0.598], [5.092, 10.854, 1.311], [0.095, 3.312, 9.438], [0.04, 7.969, 4.79], [8.928, 0.473, 3.226], [3.334, 11.103, 3.652], [6.972, 5.072, 5.419]], "Y": [[6.155, 1.813, 5.301], [2.729, 2.222, 5.557], [5.344, 3.037, 8.507]]}}, "run_times": ["melt and quench on the learned potential PET-MAD-S 1.6 (with VASP's single points, to correct its pressure), 6 runs (98 to 101 atoms): 4,653 to 5,206 s each on 4 vCPUs (Intel Xeon).", "r²SCAN+rVV10 relaxation in VASP, 6 runs (98 to 101 atoms): 259 to 800 s each on 16 vCPUs (AMD EPYC, Intel Xeon).", "r²SCAN response to a field in VASP, 4 runs (99 to 101 atoms): 1,381 to 2,161 s each on 16 vCPUs (AMD EPYC).", "r²SCAN response to a field in VASP (again, by damped steps, as the Born charges had missed their sum rule), 2 runs (101 atoms): 1,352 to 3,385 s each on 16 vCPUs (AMD EPYC, Intel Xeon).", "r²SCAN+rVV10 force constants in VASP, 4 runs (99 to 101 atoms): 438 to 777 s each on 16 vCPUs (AMD EPYC, Intel Xeon).", "r²SCAN+rVV10 elastic constants in VASP, 6 runs (98 to 101 atoms): 753 to 1,340 s each on 16 vCPUs (AMD EPYC, Intel Xeon).", "HSE06 levels in VASP, 4 runs (99 to 101 atoms): 178 to 417 s each on 16 vCPUs (AMD EPYC, Intel Xeon).", "r²SCAN optical spectrum in VASP, 4 runs (99 to 101 atoms): 385 to 2,208 s each on 16 vCPUs (AMD EPYC, Intel Xeon)."]}